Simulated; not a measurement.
{"formula": "Sr2ZnMoO6", "space_group": "I4/m", "property": "point defect", "of": {"defect": "Sr on Zn's site"}, "method": {"name": "r²SCAN supercell at one k-point, searched from several starting structures in PBEsol, corrected for its size, and set against HSE06's band edges", "program": "VASP 6.6.1, with our DFT code for the band edges and the permittivity, and pydefect 0.10.1 for the correction"}, "notes": ["Charges from +2 to −2 were calculated, in a supercell of 60 atoms whose images lie 9.7 Å apart. There, at one mean-value k-point, away from Γ, VASP relaxed 15 defect structures with PBEsol, and then, with r²SCAN, the best at each charge that the defect held. A relaxation stops, often at its first step in the second functional, once it is predicted to gain under 4 meV more in the first or 8 meV in the second, and that gain is counted. One that runs out of steps may have up to 50 meV left. The size correction (after Kumagai and Oba) uses a static permittivity of 30 to 37 by axis.", "An electron that might trap itself beside it wasn't sought. Only the nearest neighbours are listed, so longer bonds may be left out.", "The remaining notes are on the crystal's structure and ground state.", "The gap in r²SCAN is typically 20 to 30% too narrow, by our tests."], "caution": "Some of these results are doubtful; see the notes after them.", "values": {"stable_charges": null, "transition_levels": null, "formation_energy_with_fermi_level_at_valence_band_top_eV": null, "formation_energy_with_fermi_level_in_mid_gap_eV": null}, "structure": {"cell": {"a": 5.562, "c": 8.019}, "sites": [["Sr", "4d", 0, 0.5, 0.25], ["Zn", "2a", 0, 0, 0], ["Mo", "2b", 0, 0, 0.5], ["O", "4e", 0, 0, 0.2607], ["O", "8h", 0.2189, 0.302, 0]], "relaxed_in": "r²SCAN", "starting_structure": "a measured one from the Crystallography Open Database"}, "ground_state": {"method": "r²SCAN", "program": "our DFT code", "energy_above_hull_meV_per_atom": 3, "magnetic_order": "none"}, "notes_on_the_results": {"notes": ["The band edges are HSE06's, by our DFT code, 3.6 eV apart. Aligned by the mean electrostatic potential, HSE06's valence-band top lies 0.89 eV below r²SCAN's, and its conduction-band bottom 0.24 eV above r²SCAN's, whose gap is 2.52 eV with the supercell's settings. Unless it is said below, a deep level stays put while those edges move, so its depth changes by that edge's shift.", "The defect's levels aren't settled, since at a charge of +2 the whole cell rearranged. Started from the same rearrangement, the perfect supercell gains nothing that matters in PBEsol, so the rearrangement is the defect's own, and reaches too far for this cell.", "The study goes on without counting those runs of the defect, so none of the numbers below is settled. That leaves no calculated state at a charge of +2, though one there may be stable. It may lie far lower, so any formation energy below may be far too high, and any charge beyond those that were calculated is a guess. As the Fermi level rises through the gap, the defect's charge goes from +1 to 0. (+1/0) lies 0.74 eV above the valence-band top and 2.90 eV below the conduction-band bottom: its hole traps itself on a pair of O that were 2.57 Å apart. That comes from the closed shell's own orbital, counted from the band edge, which avoids the self-interaction that spreads such a carrier. This level moves with that edge, so HSE06's shift is no part of its depth. This study doesn't try the perfect crystal, which may trap a hole as deeply by itself.", "At a charge of 0, it has 6 O at 2.25 to 2.29 Å, where Zn had 6 O at 2.08 Å. At a charge of +1 the defect has the trapped hole. It is shared by two O, which close from 2.57 to 2.23 Å and hold 59% and 25% of its orbital.", "Formation energy, not settled: 2.00 eV with the Fermi level in mid-gap (1.26 eV at the valence-band top and 2.00 eV at the conduction-band bottom), under the conditions of growth that favour the defect most, with chemical potentials, counted from the elements at 0 K, of −4.95 eV for Sr and −2.17 eV for Zn, in equilibrium with solid ZnO from the Materials Project, solid Sr₃MoO₆ (structure by analogy) and solid SrMoO₄ from the Materials Project. These energies put the crystal 3 meV per atom above its competing phases of other formulas, which is within the functional's error, so it is taken as level with them, which narrows the chemical potentials' range or fixes them.", "At a charge of +1 the defect can capture an electron from the conduction-band bottom, which frees 2.90 eV. Its luminescence isn't settled, since its levels aren't, so these numbers are only for information. The atoms then move, by 5.0 amu^½ Å in mass-weighted distance, and give 1.31 eV to phonons, so the emission peaks at 1.59 eV. Of that relaxation, 0.35 eV is the correction for the cell's size, mostly for the ions' polarisation beyond it. The motion and its forces are only those within the cell. By the forces that set off that motion, the phonons' mean energy is 55 meV, and so the Huang–Rhys factor is 24. That makes the band 0.63 eV wide at half its height in the cold, and 0.71 eV at 300 K. The two states' parabolas cross 0.48 eV up, which is the classical barrier to capture without light. Any error in HSE06's gap passes into these energies.", "At a charge of +2 at least one starting structure didn't settle, or rearranged the whole cell, and is left out.", "These further numbers aren't settled. A state at a charge of +2 isn't counted, since the whole cell rearranged. If it is counted, then by r²SCAN's own states, at +2 and 0, without the trapped one, (+2/0) lies 0.70 eV above the valence-band top."], "on_the_method": {"known_error": "This sort of defect wasn't checked systematically, but donors' levels deeper than 0.1 eV were 0.4 eV from measured ones on average, and anion vacancies' 0.6 eV; formation energies were 0.5 eV off for Schottky and Frenkel pairs, nearly all in halides, and a like calculation of neutral oxygen vacancies was 0.8 eV off."}}, "run_times": {"this_property": ["Our DFT code, r²SCAN single point (10 atoms, 4×4×4 k-mesh): 12 s on 4 vCPUs (AMD EPYC 7R43).", "Our DFT code, HSE06 single point with band energies (10 atoms, 4×4×4 k-mesh, bands at 4 k-points): 35 s on 16 vCPUs (AMD EPYC).", "Our DFT code, r²SCAN single point with band energies (10 atoms, 6×6×6 k-mesh, bands at 4 k-points): 8 s on 4 vCPUs (AMD EPYC).", "Our DFT code, r²SCAN DFPT Γ-point phonons, permittivity and Born charges with their ground state (10 atoms, 5×5×5 k-mesh, further k-points of its own for the field's response): 21 s on 16 vCPUs (AMD EPYC).", "pydefect, finite-size charge corrections, 18 runs: 2 to 4 s each on 4 vCPUs (AMD EPYC), summing to 50 s.", "Its runs, timed or not, include those on the perfect crystal, and any on an element, but not those behind its hull of competing phases."]}}